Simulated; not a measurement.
{"formula": "Mg3PdAu2Ga3", "space_group": "P-62m", "property": "electric field gradients and quadrupole couplings", "method": {"name": "r²SCAN", "program": "our DFT code", "known_error": "These runs use's own PAW data, which differ from the ground state's."}, "notes": ["The gradients are for atoms at rest. Vzz is the tensor's principal value of largest size. A coupling is the size of eQVzz/h, for the isotope's tabulated quadrupole moment Q (Stone, IAEA, INDC(NDS)-0833, 2021).", "Spin–orbit coupling is left out, which can move the gradients at and beside Au. In our tests it moved some heavy elements' by next to nothing, and Bi's in Bi₂Se₃ by over half."], "caution": "Some of these results are doubtful; see the notes after them.", "values": {"sites": {"Mg": {"Vzz_1e21_V_per_m2": -0.47, "asymmetry": 0.31, "isotope": "25Mg", "quadrupole_coupling_size_MHz": 2.27, "highest_NQR_line_MHz": 0.669}, "Pd": {"Vzz_1e21_V_per_m2": 4.47, "asymmetry": 0.0, "isotope": "105Pd", "quadrupole_coupling_size_MHz": 71.4, "highest_NQR_line_MHz": 21.4}, "Au": {"Vzz_1e21_V_per_m2": 25.4, "asymmetry": 0.0, "Vzz_axis": "along c", "isotope": "197Au", "quadrupole_coupling_size_MHz": 336, "highest_NQR_line_MHz": 168}, "Ga": {"Vzz_1e21_V_per_m2": 4.06, "asymmetry": 0.56, "isotope": "69Ga", "quadrupole_coupling_size_MHz": 16.8, "highest_NQR_line_MHz": 8.82}}}, "structure": {"cell": {"a": 7.364, "c": 3.284}, "sites": [["Mg", "3f", 0.381, 0, 0], ["Pd", "1a", 0, 0, 0], ["Au", "2d", "1/3", "2/3", 0.5], ["Ga", "3g", 0.7251, 0, 0.5]], "relaxed_in": "r²SCAN", "starting_structure": "a calculated one from the Open Quantum Materials Database"}, "ground_state": {"method": "r²SCAN", "program": "our DFT code", "energy_above_hull_meV_per_atom": 0, "magnetic_order": "none"}, "notes_on_the_results": {"notes": ["By Löwdin's projections in our DFT code, Au's d orbitals hold 9.71 electrons, and dxy + dx²−y² − (dxz + dyz)/2 − dz² is −0.07, with z along the axis of Vzz. These counts move charge from anions to cations, so they compare only between sites with like neighbours, and to about 0.03 electron. A positive imbalance makes Vzz more positive, but uneven p orbitals, which aren't counted, often outweigh it.", "The gradient at Pd is what is left of large parts that cancel. In our repeats of gradients over 0.3 × 10²¹ V/m² that passed our other checks, our DFT code's and VASP's sizes differed by over a quarter at 3 of 36 sites of Pd.", "The gradient at Au is less sure than the known error says. Those of linear gold(I) were 11 to 38% too small, and those of square-planar gold(III) up to 1.9 mm/s off, most of all where the measured one is near zero.", "At Mg, Pd and Ga, a coarser mesh of k-points may change the gradient by up to a quarter, or by 0.04 × 10²¹ V/m² where it is small."]}, "run_times": {"this_property": ["Our DFT code, r²SCAN single point with electric field gradients (9 atoms, 3,025 k-points): 1.7 min on 4 vCPUs (Intel Xeon).", "Our DFT code, r²SCAN single point with electric field gradients on a coarser k-mesh as a check (9 atoms, 1,539 k-points): 52 s on 4 vCPUs (Intel Xeon).", "Our DFT code, r²SCAN single point (9 atoms, 735 k-points): 19 s on 4 vCPUs (AMD EPYC).", "Together these used 12 vCPU-minutes."]}}